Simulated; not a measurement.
{"formula": "Ti2Ta6W", "space_group": "P-3m1", "property": "electric field gradients and quadrupole couplings", "method": {"name": "r²SCAN", "program": "dft", "known_error": "In our tests on 74 crystals, none a known magnet or with a U, 83 quadrupole couplings lay typically 10% from the measured ones, but small ones can be far off, and in four salts with nearly degenerate d orbitals Fe's Mössbauer splittings were mostly 1.6 to 3 times too large."}, "notes": ["The gradients are for atoms at rest. Vzz is the tensor's principal value of largest size. A coupling is the size of eQVzz/h, for the isotope's tabulated quadrupole moment Q (Stone, IAEA, INDC(NDS)-0833, 2021). A site's number counts its element's sites in the structure's order.", "Spin–orbit coupling is left out, which can move the gradients at and beside Ta and W. In our tests it moved some heavy elements' by next to nothing, and Bi's in Bi₂Se₃ by over half.", "We haven't compared a gradient at W with measurement, so the known error doesn't cover it.", "The gradients are those of the magnetic state, whose order, uneven filling of the orbitals or slight distortion can give a site a gradient or an asymmetry that the structure's symmetry forbids. Where it makes a site's atoms differ, the largest is given. An NQR line leaves out the hyperfine field of that order, which would split it."], "caution": "Some of these results are doubtful; see the notes after them.", "structure": {"cell": {"a": 4.601, "c": 8.614}, "sites": [["Ti", "2d", "1/3", "2/3", 0.4363], ["Ta", "2c", 0, 0, 0.3307], ["Ta", "2d", "1/3", "2/3", 0.1052], ["Ta", "2d", "1/3", "2/3", 0.77], ["W", "1a", 0, 0, 0]], "relaxed_in": "r²SCAN", "starting_structure": "a calculated one from the Alexandria database"}, "values": {"sites": {"Ti": {"Vzz_1e21_V_per_m2": -1.01, "asymmetry": 0.0, "Vzz_axis": "along c (towards a neighbouring Ta)", "isotope": "49Ti", "quadrupole_coupling_size_MHz": 6.02, "highest_NQR_line_MHz": 1.29}, "Ta1": {"Vzz_1e21_V_per_m2": -5.48, "asymmetry": 0.0, "isotope": "181Ta", "quadrupole_coupling_size_MHz": 420, "highest_NQR_line_MHz": 90.0}, "Ta2": {"Vzz_1e21_V_per_m2": 2.23, "asymmetry": 0.0, "isotope": "181Ta", "quadrupole_coupling_size_MHz": 171, "highest_NQR_line_MHz": 36.7}, "Ta3": {"Vzz_1e21_V_per_m2": null}, "W": {"Vzz_1e21_V_per_m2": -2.34, "asymmetry": 0.0}}}, "ground_state": {"method": "r²SCAN", "program": "dft", "energy_above_hull_meV_per_atom": 45, "magnetic_order": "antiferromagnetic", "kind_of_order_is_decided_in_this_method": false}, "notes_on_the_results": {"notes": ["In 10²¹ V/m², Vzz comes out as −0.01 (asymmetry 0.00) at Ta3. That isn't given as a value, since it changes much with the k-points.", "At Ta1, Ta2 and W, a coarser mesh of k-points may change the gradient by up to a quarter, or by 0.04 × 10²¹ V/m² where it is small.", "The remaining notes are on the crystal's structure and ground state.", "The magnetic order is undecided, since the lowest states are too close to rank with confidence. DFT often gives a metal weak moments that the real one lacks, so this one's may not be real."]}, "run_times": {"this_property": ["r²SCAN single point with electric field gradients, 2 runs (9 atoms, spin-polarised): 2.2 min (1,536 k-points) and 2.9 min (3,087 k-points) on 16 vCPUs (AMD EPYC)."]}}